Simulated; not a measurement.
{"material": "amorphous La₀.₈Hf₀.₂O₁.₆ on InGaP₂", "family": "amorphous insulators on silicon, germanium and other cubic channels", "design": {"channel": "InGaP2", "host": "La", "guest": "Hf", "share": 0.2, "nitrogen": 0}, "what": "one cell of amorphous La₀.₈Hf₀.₂O₁.₆", "formula": "Hf7La28O56", "method": "Quenched from the melt with the learned potential PET-MAD, which also gave the vibrations, and relaxed with its cell in r²SCAN (our DFT code). The gap with vibrations is from one snapshot, so its difference from the gap at rest is noisy. A gap is at Γ. It passes over one filled level for every 20 anions, and up to as many empty ones that are spread over fewer than ten atoms. The optical permittivity is from r²SCAN in VASP.", "check_against_measurements": {"summary": "This method failed its check, against internal photoemission from one group on 12 channels and photoemission from seven groups on silicon. Between channels, a change in the insulator's conduction edge over the channel's valence edge was 0.68 eV off (root mean square), where 0.5 was allowed and predicting no change gives 0.70. A change of insulator was 0.69 eV off for electrons, against 0.64, and 0.87 for holes, against 0.92. Without silica, both were about twice as far off as predicting no change. Against internal photoemission, the conduction edges of insulators other than silica lay 0.5 eV too low on silicon, on average, and 0.5 eV too high on germanium. Barriers for holes were 0.7 eV too high on average, and Al₂O₃'s and HfO₂'s on silicon 0.9 to 2.3 eV too high. Nine of the alloy channels weren't compared, SiGe among them. The channel's gap, which the barrier for electrons subtracts, is unchecked, as are the density, the permittivity and the bonds.", "properties": {}}, "caveats": ["By our own rule, a cell is partly crystallised if its cations' strongest Bragg peak is over half a perfect crystal's. Glassy ones have 0.15 to 0.4 of it, and some lie between.", "The hybrid's gaps of these glasses can miss those of real films by about 2 eV either way. Silica's is 9.9 eV against a measured 8.9 (Afanas'ev and Stesmans, 2000)."], "quench_ps": 13.8, "partly_crystallised": false, "density_g_cm3": 6.677, "optical_permittivity_zz": 4.206, "gap_ev": {"r2scan": 4.0, "hse06": 5.006, "dielectric_dependent_pbe0": 5.642, "dielectric_dependent_pbe0_with_vibrations": 5.528}, "cations": {"Hf": {"anions_around": 5.571, "median_bond_angstrom": 2.07}, "La": {"anions_around": 6.571, "median_bond_angstrom": 2.476}}, "largest_force_left_ev_angstrom": 0.02, "structure_from_learned_potential": {"lattice_angstrom": [[11.411, 0.0, 0.0], [0.0, 11.411, 0.0], [0.0, 0.0, 11.411]], "sites_fractional": [["La", 0.2772, 0.6793, 0.4494], ["La", 0.0897, 0.2192, 0.8826], ["O", 0.5382, 0.3815, 0.7096], ["O", 0.4429, 0.7903, 0.349], ["La", 0.607, 0.64, 0.9915], ["O", 0.842, 0.575, 0.7378], ["La", 0.8827, 0.1855, 0.1108], ["O", 0.2119, 0.0567, 0.4825], ["La", 0.8325, 0.8499, 0.0823], ["La", 0.0722, 0.7689, 0.742], ["O", 0.7658, 0.3318, 0.6411], ["O", 0.541, 0.211, 0.8975], ["La", 0.8443, 0.3532, 0.4526], ["La", 0.3795, 0.2671, 0.7733], ["O", 0.4747, 0.4749, 0.9899], ["O", 0.9906, 0.6038, 0.2326], ["O", 0.5124, 0.0539, 0.0984], ["Hf", 0.8884, 0.9971, 0.8037], ["O", 0.7808, 0.8136, 0.278], ["O", 0.1578, 0.798, 0.3389], ["La", 0.75, 0.7701, 0.6895], ["O", 0.586, 0.6938, 0.8005], ["O", 0.0727, 0.9956, 0.8444], ["O", 0.0959, 0.1151, 0.0807], ["O", 0.2968, 0.8266, 0.6213], ["O", 0.6116, 0.5867, 0.2088], ["O", 0.6327, 0.5642, 0.5949], ["O", 0.3738, 0.5992, 0.6816], ["O", 0.3773, 0.6739, 0.088], ["O", 0.2397, 0.2742, 0.2632], ["Hf", 0.7916, 0.9648, 0.3846], ["La", 0.4258, 0.5011, 0.2147], ["La", 0.1386, 0.9947, 0.2931], ["La", 0.4321, 0.9509, 0.4717], ["O", 0.6247, 0.8396, 0.0316], ["Hf", 0.7045, 0.4645, 0.7268], ["O", 0.5485, 0.8059, 0.5827], ["O", 0.2394, 0.556, 0.2843], ["O", 0.7021, 0.4456, 0.907], ["La", 0.1664, 0.7092, 0.1484], ["O", 0.9331, 0.1582, 0.7497], ["La", 0.3268, 0.2283, 0.4425], ["La", 0.2698, 0.0081, 0.7212], ["O", 0.2757, 0.0853, 0.9163], ["O", 0.2719, 0.9385, 0.1306], ["O", 0.7752, 0.0528, 0.2302], ["O", 0.4778, 0.3035, 0.1477], ["O", 0.0945, 0.6359, 0.5455], ["La", 0.3319, 0.1608, 0.1074], ["Hf", 0.1526, 0.9524, 0.9948], ["O", 0.8046, 0.5551, 0.3927], ["O", 0.8184, 0.1366, 0.4776], ["O", 0.4355, 0.9072, 0.8104], ["O", 0.4325, 0.1111, 0.6299], ["O", 0.9695, 0.3511, 0.0073], ["O", 0.4, 0.0776, 0.3104], ["O", 0.2536, 0.3535, 0.9022], ["Hf", 0.4687, 0.4869, 0.5844], ["O", 0.8171, 0.0342, 0.9665], ["O", 0.7871, 0.8086, 0.4982], ["Hf", 0.4486, 0.7648, 0.7124], ["La", 0.5921, 0.0069, 0.9121], ["La", 0.6456, 0.1595, 0.5983], ["La", 0.4576, 0.8613, 0.1589], ["O", 0.5453, 0.2698, 0.4456], ["O", 0.1342, 0.541, 0.0399], ["O", 0.8951, 0.8135, 0.8493], ["O", 0.8114, 0.6423, 0.0389], ["O", 0.9191, 0.3335, 0.261], ["La", 0.9421, 0.5338, 0.9217], ["O", 0.7116, 0.3036, 0.1226], ["La", 0.2847, 0.5558, 0.9137], ["O", 0.0285, 0.3251, 0.5111], ["La", 0.6341, 0.6839, 0.4047], ["O", 0.9688, 0.96, 0.3903], ["O", 0.1848, 0.2043, 0.7], ["O", 0.1884, 0.7921, 0.917], ["O", 0.0384, 0.8782, 0.1111], ["La", 0.594, 0.1636, 0.2668], ["La", 0.014, 0.1104, 0.5647], ["La", 0.8045, 0.5076, 0.1956], ["La", 0.1007, 0.4127, 0.203], ["O", 0.4547, 0.5511, 0.4226], ["Hf", 0.5865, 0.3386, 0.003], ["O", 0.1046, 0.5631, 0.7939], ["O", 0.7209, 0.9857, 0.7369], ["O", 0.3207, 0.3853, 0.5842], ["O", 0.9666, 0.9224, 0.6505], ["La", 0.9567, 0.7191, 0.3997], ["O", 0.6221, 0.0143, 0.4314], ["La", 0.1284, 0.4491, 0.627]]}, "structure_after_r2scan": {"lattice_angstrom": [[11.495, 0.069, 0.046], [0.069, 11.192, -0.137], [0.046, -0.137, 11.668]], "sites_fractional": [["La", 0.2829, 0.6804, 0.4509], ["La", 0.0975, 0.2257, 0.8783], ["O", 0.5518, 0.3642, 0.6827], ["O", 0.4424, 0.7986, 0.3536], ["La", 0.5973, 0.6428, 0.9837], ["O", 0.828, 0.5903, 0.7291], ["La", 0.8805, 0.1908, 0.1078], ["O", 0.1946, 0.0463, 0.4739], ["La", 0.8254, 0.8481, 0.0886], ["La", 0.065, 0.7677, 0.754], ["O", 0.7806, 0.3476, 0.648], ["O", 0.5373, 0.2126, 0.8967], ["La", 0.8687, 0.3605, 0.4662], ["La", 0.3891, 0.2777, 0.7576], ["O", 0.464, 0.4722, 0.9715], ["O", 0.9911, 0.609, 0.2166], ["O", 0.5129, 0.0575, 0.1065], ["Hf", 0.886, 0.9959, 0.8215], ["O", 0.7481, 0.8263, 0.2752], ["O", 0.158, 0.7925, 0.3343], ["La", 0.7495, 0.7834, 0.6788], ["O", 0.5899, 0.6528, 0.7792], ["O", 0.0802, 0.9806, 0.84], ["O", 0.0775, 0.1174, 0.0586], ["O", 0.3218, 0.8375, 0.6106], ["O", 0.6063, 0.5808, 0.1946], ["O", 0.6306, 0.5505, 0.567], ["O", 0.3329, 0.6096, 0.7007], ["O", 0.3877, 0.688, 0.0877], ["O", 0.1964, 0.2304, 0.2596], ["Hf", 0.7892, 0.9684, 0.3854], ["La", 0.411, 0.5119, 0.199], ["La", 0.1218, 0.993, 0.2894], ["La", 0.443, 0.9653, 0.4803], ["O", 0.6222, 0.8416, 0.0304], ["Hf", 0.6878, 0.4831, 0.7204], ["O", 0.5579, 0.7983, 0.5794], ["O", 0.2299, 0.5437, 0.3059], ["O", 0.694, 0.4466, 0.8974], ["La", 0.1603, 0.7036, 0.1512], ["O", 0.938, 0.1577, 0.7696], ["La", 0.265, 0.2296, 0.4434], ["La", 0.2871, 0.9979, 0.7397], ["O", 0.2766, 0.087, 0.9275], ["O", 0.2681, 0.9472, 0.1341], ["O", 0.7827, 0.0669, 0.2418], ["O", 0.4724, 0.3127, 0.1446], ["O", 0.0939, 0.6481, 0.5558], ["La", 0.3333, 0.159, 0.117], ["Hf", 0.1484, 0.9533, 0.9995], ["O", 0.8152, 0.5575, 0.3883], ["O", 0.8359, 0.1395, 0.4952], ["O", 0.4458, 0.8703, 0.8208], ["O", 0.4494, 0.1011, 0.6496], ["O", 0.97, 0.3625, 0.0125], ["O", 0.4091, 0.1088, 0.329], ["O", 0.2308, 0.3836, 0.8267], ["Hf", 0.5091, 0.4307, 0.5214], ["O", 0.8057, 0.0334, 0.9756], ["O", 0.7887, 0.8081, 0.4907], ["Hf", 0.452, 0.7423, 0.7017], ["La", 0.5867, 0.0056, 0.916], ["La", 0.6716, 0.167, 0.6173], ["La", 0.4603, 0.864, 0.1676], ["O", 0.5982, 0.305, 0.4403], ["O", 0.2069, 0.5028, 0.0743], ["O", 0.8913, 0.8153, 0.865], ["O", 0.7991, 0.6417, 0.0372], ["O", 0.9087, 0.334, 0.2673], ["La", 0.9085, 0.5289, 0.908], ["O", 0.7071, 0.3069, 0.1141], ["La", 0.2827, 0.5729, 0.9085], ["O", 0.0655, 0.326, 0.5112], ["La", 0.6316, 0.6864, 0.3995], ["O", 0.9634, 0.9444, 0.3958], ["O", 0.1947, 0.1775, 0.6958], ["O", 0.1816, 0.7806, 0.9372], ["O", 0.0348, 0.8822, 0.1159], ["La", 0.5967, 0.1772, 0.2698], ["La", 0.0158, 0.0906, 0.5817], ["La", 0.7997, 0.506, 0.1957], ["La", 0.0958, 0.4094, 0.2106], ["O", 0.4557, 0.5473, 0.4056], ["Hf", 0.5817, 0.3422, 0.9996], ["O", 0.0797, 0.5728, 0.8097], ["O", 0.7217, 0.9961, 0.7497], ["O", 0.3431, 0.3793, 0.5675], ["O", 0.9416, 0.9131, 0.6625], ["La", 0.9633, 0.7155, 0.4075], ["O", 0.6309, 0.0337, 0.4427], ["La", 0.1562, 0.4657, 0.6446]]}, "run_times": ["r²SCAN and HSE06 on the channel's crystal in our DFT code (8 atoms): 85 s on 16 vCPUs (Intel Xeon).", "melt, quench and vibrations of the glass with PET-MAD, 6 runs (91 atoms): 1,328 to 1,493 s each on 4 vCPUs (AMD EPYC).", "r²SCAN relaxation of the glass in our DFT code, 6 runs (91 atoms): 168 to 348 s each on 16 vCPUs (AMD EPYC, Intel Xeon).", "levels of the glass in our DFT code, once with HSE06 and twice with dielectric-dependent PBE0, 6 runs (91 atoms): 283 to 843 s each on 16 vCPUs (AMD EPYC, Intel Xeon).", "melt and quench of the insulator on the channel with PET-MAD, 10 runs (217 atoms): 560 to 1,359 s each on 16 vCPUs (AMD EPYC, Intel Xeon).", "r²SCAN relaxation of the stack in our DFT code, 10 runs (217 atoms): 222 to 505 s each on 16 vCPUs (AMD EPYC, Intel Xeon)."]}